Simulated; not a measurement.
{"formula": "Ba2Ni2Ge", "space_group": "R-3m", "property": "surface energy and work function", "of": {"face": "(0 0 0 1)", "termination": "Ba, with Ni at 2.20 Å beneath it as cut"}, "method": {"name": "r²SCAN+rVV10 on a slab", "program": "dft", "known_error": "In our r²SCAN tests on four faces of Fe and Ni, work functions were 0.25 to 1.0 eV too low, and Fe's mean surface energy matched measurement; other magnets' are untested."}, "notes": ["The slab was started in the crystal's magnetic order, and no other was tried at the face.", "The surface stress is rough: in our test on one face of a metal, it went from 0.8 to 1.9 N/m with the mesh and the thickness.", "Layers, chains or molecules can stay where the learned potential left them, with forces under the limit, so the outer atoms' moves are unsure.", "The cut breaks no bond between nearest neighbours.", "The slab is bare and stoichiometric. A learned potential (PET-OMat) chose its cut and starting positions, from which r²SCAN+rVV10 relaxed it. A reconstruction may have been missed, and no other thickness was tried.", "The remaining notes are on the crystal's structure and ground state.", "r²SCAN+rVV10 can give a metal moments that are too large, or that the real one lacks, and can choose the wrong order."], "caution": "The crystal's structure or ground state is in some doubt; see the notes after the results.", "values": {"surface_energy_J_per_m2": 0.41, "cleavage_energy_meV_per_A2": 50.6, "work_function_eV": 2.89, "tensile_surface_stress_averaged_over_directions_N_per_m": -0.3, "outer_atoms_move_out_from_slab_middle_A": {"Ba": -0.04}}, "structure": {"cell": {"a": 4.138, "c": 27.609}, "sites": [["Ba", "6c", 0, 0, 0.4277], ["Ni", "6c", 0, 0, 0.3185], ["Ge", "3a", 0, 0, 0]], "relaxed_in": "r²SCAN+rVV10", "starting_structure": "a calculated one from the Alexandria database", "slab": {"atoms": 10, "thickness_A": 18.4, "surface_cell": {"a": 4.14, "b": 4.14, "gamma": 120.0}}}, "ground_state": {"method": "r²SCAN+rVV10", "program": "dft", "energy_above_hull_meV_per_atom": 95, "magnetic_order": "ferromagnetic", "kind_of_order_is_decided_in_this_method": false}, "notes_on_the_results": {"notes": ["The remaining notes are on the crystal's structure and ground state.", "The magnetic order is undecided, since a rougher run with opposed spins, which are slight within the atomic spheres, ended near or below parallel spins and wasn't followed up."]}, "run_times": {"this_property": ["The learned potential PET-OMat, first guess at the structure, which DFT may not use (5 atoms): 12 s on 4 vCPUs (AMD EPYC).", "The learned potential PET-OMat, screening and relaxations of candidate slabs (at most 96 atoms, 14 faces): 3.9 min on 16 vCPUs (AMD EPYC).", "r²SCAN+rVV10 relaxation in a fixed cell (10 atoms, 81 k-points, spin-polarised, cell with vacuum, 4 steps): 19 s on 16 vCPUs (Intel Xeon).", "r²SCAN+rVV10 single point, 2 runs (spin-polarised): 24 s (10 atoms, 196 k-points, cell with vacuum) and 56 s (5 atoms, 1,568 k-points) on 16 vCPUs (Intel Xeon).", "Together these used 90 vCPU-minutes."]}}